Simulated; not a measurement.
{"material": "Ba3Cd2Sb4", "space_group": "C2/m (12)", "method": "Plane-wave PAW DFT in our DFT code, on a perfect, fully ordered crystal, which may really be disordered, or stable only at another pressure or temperature. The main method, r²SCAN, relaxed it at 0 K within its space group, and searched its primitive cell for a lower electronic or magnetic state. Its Fermi surface is in r²SCAN, PBEsol, LAK (the meta-GGA of Lebeda, Aschebrock and Kümmel), HSE06 and r²SCAN with spin–orbit coupling, all from that structure and any moments, with no further search. Spin–orbit coupling is left out unless it's named. The interpolated bands were cut into sheets at a row of energies, for a thermal mean at 295 K, and Chambers's formula was summed over the electrons' semiclassical orbits on them, without magnetic breakdown. Except in any section on phonons, the scattering isn't calculated. Every state is assumed to have either the same mean free path λ or the same relaxation time, whose size then cancels from the weak-field Hall coefficient. The Hall tensors for assumed scattering in r²SCAN, PBEsol, LAK, HSE06 and r²SCAN with spin–orbit coupling, at 295 and 0 K, and any bands' parts of them, come instead from further runs, in which our own code summed the weak-field limit of Chambers's formula over the sheets' triangles, with no orbits. Those sheets were cut at the usual accuracy.", "definitions": "The Hall tensor R is that of E = (R B) × J, and is negative for electrons. Its mean is a third of its trace. The Hall density is 1/|eR|, from that mean, and counts the carriers only for a single round pocket. ρλ is the resistivity times an equal path, and its mean is that of the mean conductivity. The Hall mobility is the size of the mean R over the mean resistivity, so in an anisotropic metal it mixes directions. It's left out where the anisotropy is extreme, or puts it above the mobility for every choice of axes. The ballistic conductance is per area of the named plane. x lies along a, y in the plane of a and b, and z at right angles to both.", "tests": "Our tests, as shares of a Hall tensor's largest component (or of 0.5e-10 m³/C, if that is more), for assumed scattering: in the main method, finer meshes and sheets moved about 4,000 metals' tensors at 0 K by a median 0.3%, about one in 100 by over 10%, and the worst by 56%. Our own sum over the triangles stands in for the orbits where the usual sheets failed, where ρλ differs over tenfold between directions, or where the tensors at 0 and 295 K lie very far apart. In PBEsol, VASP with BoltzTraP2 repeated 131 cells of up to 8 atoms within a median 2.5% for equal paths and 5% for equal times, though a tenth were over about 20% off, and the worst 73%. The finer settings moved the mean transverse magnetoresistance at 100 T nm by a median 0.3% of itself and up to 20%, where it's over 0.001%. HSE06's k-mesh is twice as coarse as the others', and neither it nor the phonons' meshes were tested.", "lab_check": "Our Hall coefficients missed their lab check, which was fixed beforehand for equal paths. In 15 nonmagnetic compounds at room temperature, two of them silicides and none an aluminide, the main method's differed from the measured ones by a median 59%, with one sign wrong, and 5 of 14 elements' signs were wrong too. For equal times the compounds' differed by 57%, with no sign wrong. With the phonons' own scattering they differed by 39%, with no sign wrong, in the 14 that gave a value. Most of the measurements are of films or were read off figures, and three doubtful ones were left out. Other studies of three of our worst misses, which we looked for only afterwards, differ from those used by up to tenfold and lie nearer to ours, so these figures may overstate our errors up to twofold.", "doubts": ["Dispersion may matter to its structure, and was left out, so any weakly bound layers or chains may lie too far apart.", "Some of these results are doubtful; see the notes after them."], "with_the_phonons'_scattering": "Its phonons weren't calculated, so its stability is unchecked too.", "Hall_coefficient_at_295_K_for_assumed_scattering_1e-10_m3_C": {"r²SCAN": {"equal_mean_free_paths": {"xx": 42.0, "xz": -79.2, "yy": 7.34, "zx": -131.0, "zz": 182.0, "mean": 77.2}, "equal_relaxation_times": {"xx": 118.0, "xz": -54.8, "yy": 34.2, "zx": -316.0, "zz": 112.0, "mean": 88.0}}, "PBEsol": {"equal_mean_free_paths": {"xx": 19.9, "xz": -51.1, "yy": 62.2, "zx": -74.6, "zz": 110.0, "mean": 64.0}, "equal_relaxation_times": {"xx": 40.2, "xz": -32.6, "yy": 16.6, "zx": -133.0, "zz": 58.6, "mean": 38.5}}, "LAK": {"equal_mean_free_paths": {"xx": 73.4, "xz": -108.0, "yy": 9.84, "zx": -246.0, "zz": 238.0, "mean": 107.0}, "equal_relaxation_times": {"xx": 181.0, "xz": -72.2, "yy": 46.6, "zx": -490.0, "zz": 140.0, "mean": 122.0}}, "HSE06": {"equal_mean_free_paths": {"xx": 202.0, "xz": -188.0, "yy": 87.6, "zx": -637.0, "zz": 419.0, "mean": 236.0}, "equal_relaxation_times": {"xx": 418.0, "xz": -109.0, "yy": 102.0, "zx": -990.0, "zz": 256.0, "mean": 259.0}}, "r²SCAN with spin–orbit coupling": {"equal_mean_free_paths": {"xx": -48.3, "xz": -125.0, "yy": 291.0, "zx": -185.0, "zz": 178.0, "mean": 140.0}, "equal_relaxation_times": {"xx": 16.3, "xz": -89.0, "yy": 119.0, "zx": -305.0, "zz": 88.8, "mean": 74.7}}}, "its_mean_for_equal_paths": {"sign": "All 5 methods with a value have it positive, though they share that assumption.", "range_across_methods_1e-10_m3_C": 172.0, "as_percent_of_their_mean_size": 140.0}, "from_that_mean": {"r²SCAN": {"sign": "as of holes", "Hall_density_1e22_per_cm3": 0.0808, "Hall_density_per_atom": 0.0287, "Hall_mobility_for_each_nm_of_path_cm2_V_s": 4.5}, "PBEsol": {"sign": "as of holes", "Hall_density_1e22_per_cm3": 0.0975, "Hall_density_per_atom": 0.0347, "Hall_mobility_for_each_nm_of_path_cm2_V_s": 5.05}, "LAK": {"sign": "as of holes", "Hall_density_1e22_per_cm3": 0.0582, "Hall_density_per_atom": 0.0207, "Hall_mobility_for_each_nm_of_path_cm2_V_s": 5.04}, "HSE06": {"sign": "as of holes", "Hall_density_1e22_per_cm3": 0.0264, "Hall_density_per_atom": 0.0094, "Hall_mobility_for_each_nm_of_path_cm2_V_s": 7.3}, "r²SCAN with spin–orbit coupling": {"sign": "as of holes", "Hall_density_1e22_per_cm3": 0.0445, "Hall_density_per_atom": 0.0158, "Hall_mobility_for_each_nm_of_path_cm2_V_s": 6.43}}, "by_band_in_r²SCAN_for_equal_paths": {"about": "The bands near the Fermi level, upwards in energy, but for those with next to no part. Two that a screw axis sticks together on a face of the zone count as one.", "bands": [{"percent_of_the_conductivity": 49.4, "part_of_the_mean_Hall_coefficient_1e-10_m3_C": 180.0}, {"percent_of_the_conductivity": 50.6, "part_of_the_mean_Hall_coefficient_1e-10_m3_C": -102.0}]}, "magnetoresistance": {"about": "The rise of the resistivity in a field, in % and to no finer than 0.001, for equal paths. It depends only on the field times the path. A mean is over fields and currents along x, y and z. These values have no lab check.", "transverse_mean": {"r²SCAN": {"100 T nm": 7.0, "1000 T nm": 170.0}, "PBEsol": {"100 T nm": 5.7, "1000 T nm": 160.0}, "LAK": {"100 T nm": 7.3, "1000 T nm": 180.0}, "HSE06": {"100 T nm": 8.5, "1000 T nm": 210.0}, "r²SCAN with spin–orbit coupling": {"100 T nm": 6.1, "1000 T nm": 190.0}}, "longitudinal_mean": {"r²SCAN": {"100 T nm": 4.3, "1000 T nm": 56.0}, "PBEsol": {"100 T nm": 3.4, "1000 T nm": 46.0}, "LAK": {"100 T nm": 4.3, "1000 T nm": 53.0}, "HSE06": {"100 T nm": 4.8, "1000 T nm": 48.0}, "r²SCAN with spin–orbit coupling": {"100 T nm": 2.3, "1000 T nm": 31.0}}, "in_r²SCAN_at_100_T_nm": {"field along x": {"current along x": 8.0, "current along y": 14.0, "current along z": 9.1}, "field along y": {"current along x": 5.9, "current along y": 1.4, "current along z": 4.2}, "field along z": {"current along x": 3.7, "current along y": 4.6, "current along z": 3.4}}}, "Fermi_surface": {"r²SCAN": {"rho_lambda_1e-16_ohm_m2": {"xx": 1740.0, "xz": 644.0, "yy": 129.0, "zx": 644.0, "zz": 363.0, "mean": 172.0}, "mean_speed_1e5_m_s": 3.89, "ballistic_conductance_1e15_S_m2": {"(001)": 0.0534, "(100)": 0.0103, "(010)": 0.0508, "(110)": 0.0489, "(101)": 0.044, "(011)": 0.0527, "(111)": 0.0491}}, "PBEsol": {"rho_lambda_1e-16_ohm_m2": {"xx": 1150.0, "xz": 435.0, "yy": 92.3, "zx": 435.0, "zz": 261.0, "mean": 127.0}, "mean_speed_1e5_m_s": 4.45, "ballistic_conductance_1e15_S_m2": {"(001)": 0.0702, "(100)": 0.0148, "(010)": 0.0699, "(110)": 0.0673, "(101)": 0.0575, "(011)": 0.0719, "(111)": 0.0669}}, "LAK": {"rho_lambda_1e-16_ohm_m2": {"xx": 1730.0, "xz": 598.0, "yy": 161.0, "zx": 598.0, "zz": 359.0, "mean": 212.0}, "mean_speed_1e5_m_s": 3.51, "ballistic_conductance_1e15_S_m2": {"(001)": 0.0434, "(100)": 0.00907, "(010)": 0.041, "(110)": 0.0395, "(101)": 0.0362, "(011)": 0.0424, "(111)": 0.0397}}, "HSE06": {"rho_lambda_1e-16_ohm_m2": {"xx": 2420.0, "xz": 752.0, "yy": 254.0, "zx": 752.0, "zz": 457.0, "mean": 324.0}, "mean_speed_1e5_m_s": 3.26, "ballistic_conductance_1e15_S_m2": {"(001)": 0.0293, "(100)": 0.00652, "(010)": 0.0263, "(110)": 0.0253, "(101)": 0.0247, "(011)": 0.0277, "(111)": 0.026}}, "r²SCAN with spin–orbit coupling": {"rho_lambda_1e-16_ohm_m2": {"xx": 1510.0, "xz": 537.0, "yy": 154.0, "zx": 537.0, "zz": 361.0, "mean": 218.0}, "mean_speed_1e5_m_s": 3.38, "ballistic_conductance_1e15_S_m2": {"(001)": 0.0399, "(100)": 0.00927, "(010)": 0.0414, "(110)": 0.0399, "(101)": 0.033, "(011)": 0.042, "(111)": 0.0392}}}, "at_0_K": {"Hall_coefficient_1e-10_m3_C": {"r²SCAN": {"equal_mean_free_paths": {"xx": 8.1, "xz": -76.5, "yy": -78.6, "zx": -96.9, "zz": 160.0, "mean": 29.7}, "equal_relaxation_times": {"xx": 115.0, "xz": -60.7, "yy": 66.5, "zx": -318.0, "zz": 123.0, "mean": 102.0}}, "PBEsol": {"equal_mean_free_paths": {"xx": 19.0, "xz": -51.3, "yy": 129.0, "zx": -64.9, "zz": 115.0, "mean": 87.5}, "equal_relaxation_times": {"xx": 40.0, "xz": -36.1, "yy": 37.1, "zx": -135.0, "zz": 66.1, "mean": 47.7}}, "LAK": {"equal_mean_free_paths": {"xx": 37.0, "xz": -105.0, "yy": -31.7, "zx": -163.0, "zz": 244.0, "mean": 83.0}, "equal_relaxation_times": {"xx": 180.0, "xz": -81.5, "yy": 76.4, "zx": -501.0, "zz": 160.0, "mean": 139.0}}, "HSE06": {"equal_mean_free_paths": {"xx": 175.0, "xz": -223.0, "yy": 134.0, "zx": -880.0, "zz": 384.0, "mean": 231.0}, "equal_relaxation_times": {"xx": 503.0, "xz": -121.0, "yy": 144.0, "zx": -1200.0, "zz": 284.0, "mean": 310.0}}, "r²SCAN with spin–orbit coupling": {"equal_mean_free_paths": {"xx": -137.0, "xz": -163.0, "yy": 613.0, "zx": -262.0, "zz": 152.0, "mean": 209.0}, "equal_relaxation_times": {"xx": -42.0, "xz": -120.0, "yy": 294.0, "zx": -360.0, "zz": 79.6, "mean": 110.0}}}, "largest_change_of_a_component_with_finer_meshes_and_sheets_in_r²SCAN": {"equal_mean_free_paths": {"1e-10_m3_C": 0.52, "percent_of_the_largest_component": 0.3}, "equal_relaxation_times": {"1e-10_m3_C": 1.5, "percent_of_the_largest_component": 0.5}}}, "copper_calculated_likewise": {"Hall_coefficient_at_295_K_1e-10_m3_C": {"with_the_phonons'_scattering": {"r²SCAN": -0.399, "PBEsol": -0.389, "RPBE": -0.477}, "equal_mean_free_paths": {"r²SCAN": -0.357, "PBEsol": -0.358, "LAK": -0.35, "HSE06": -0.375}, "equal_relaxation_times": {"r²SCAN": -0.452, "PBEsol": -0.453, "LAK": -0.444, "HSE06": -0.472}}, "transverse_magnetoresistance_at_100_T_nm_percent": {"r²SCAN": 0.027, "PBEsol": 0.027, "LAK": 0.027, "HSE06": 0.028}}, "structure_in_r²SCAN": {"conventional_cell": {"lengths_A": [18.0937, 4.9023, 7.7966], "angles_deg": [90.0, 112.32, 90.0]}, "primitive_vectors_A": [[9.0469, -2.4512, 0.0], [9.0469, 2.4512, 0.0], [-2.9611, 0.0, 7.2124]], "fractional_sites": [["Ba", 0.0, 0.0, 0.0], ["Ba", 0.1425, 0.1425, 0.5897], ["Ba", 0.8575, 0.8575, 0.4103], ["Cd", 0.3314, 0.3314, 0.0298], ["Cd", 0.6686, 0.6686, 0.9702], ["Sb", 0.2072, 0.2072, 0.194], ["Sb", 0.7928, 0.7928, 0.806], ["Sb", 0.4964, 0.4964, 0.3153], ["Sb", 0.5036, 0.5036, 0.6847]]}, "notes_on_the_results": {"doubts": ["In r²SCAN, LAK, HSE06 and r²SCAN with spin–orbit coupling its Fermi surface is small, so a slight shift of its bands or slight doping could change these values greatly.", "In HSE06 the program found a gap on its coarse mesh, and warned that it may be false.", "In r²SCAN its ρλ differs 18-fold between directions, so a polycrystal's Hall coefficient can lie far from this mean."]}, "run_times": ["r²SCAN relaxation of the crystal, with a search for lower electronic states, in our DFT code (9 atoms): 343 s on 32 vCPUs (AMD EPYC).", "r²SCAN Fermi sheets at 295 K, with their orbits in a magnetic field, in our DFT code (9 atoms): 171 s on 16 vCPUs (Intel Xeon).", "r²SCAN Fermi sheets at 0 K, with their orbits in a magnetic field, in our DFT code, 2 runs (9 atoms): 54 to 141 s each on 16 vCPUs (AMD EPYC).", "PBEsol Fermi sheets at 295 K, with their orbits in a magnetic field, in our DFT code (9 atoms): 118 s on 16 vCPUs (Intel Xeon).", "PBEsol Fermi sheets at 0 K, with their orbits in a magnetic field, in our DFT code (9 atoms): 64 s on 16 vCPUs (AMD EPYC).", "LAK Fermi sheets at 295 K, with their orbits in a magnetic field, in our DFT code (9 atoms): 281 s on 16 vCPUs (Intel Xeon).", "LAK Fermi sheets at 0 K, with their orbits in a magnetic field, in our DFT code (9 atoms): 64 s on 16 vCPUs (AMD EPYC).", "HSE06 Fermi sheets at 295 K, with their orbits in a magnetic field, in our DFT code (9 atoms): 241 s on 16 vCPUs (Intel Xeon).", "HSE06 Fermi sheets at 0 K, with their orbits in a magnetic field, in our DFT code (9 atoms): 132 s on 16 vCPUs (AMD EPYC).", "r²SCAN with spin–orbit coupling Fermi sheets at 295 K, with their orbits in a magnetic field, in our DFT code (9 atoms): 450 s on 16 vCPUs (Intel Xeon).", "r²SCAN with spin–orbit coupling Fermi sheets at 0 K, with their orbits in a magnetic field, in our DFT code (9 atoms): 325 s on 16 vCPUs (Intel Xeon).", "r²SCAN Fermi sheets at 295 K, for the sum over their triangles, in our DFT code (9 atoms): 427 s on 16 vCPUs (Intel Xeon).", "PBEsol Fermi sheets at 295 K, for the sum over their triangles, in our DFT code (9 atoms): 166 s on 16 vCPUs (AMD EPYC).", "LAK Fermi sheets at 295 K, for the sum over their triangles, in our DFT code (9 atoms): 459 s on 16 vCPUs (Intel Xeon).", "HSE06 Fermi sheets at 295 K, for the sum over their triangles, in our DFT code (9 atoms): 1,062 s on 16 vCPUs (Intel Xeon).", "r²SCAN with spin–orbit coupling Fermi sheets at 295 K, for the sum over their triangles, in our DFT code, in which at least one calculation stopped for want of memory (9 atoms): 477 s on 16 vCPUs (Intel Xeon).", "r²SCAN with spin–orbit coupling Fermi sheets at 295 K, for the sum over their triangles, in our DFT code (9 atoms): 370 s on 32 vCPUs (AMD EPYC).", "r²SCAN Fermi sheets at 0 K, for the sum over their triangles, in our DFT code (9 atoms): 145 s on 16 vCPUs (AMD EPYC)."]}